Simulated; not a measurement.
{"formula": "Fe8Ni", "space_group": "I4/mmm", "property": "magnetic moments under pressure", "method": {"name": "r²SCAN, from cells of slightly less and more volume with the shape and atoms relaxed, at 0 K", "program": "dft", "known_error": "In our tests of r²SCAN on three strongly magnetic metals, the net moment's fall with pressure was within 12% of the measured one in two of them, but three times too small in YFe₂, and in 29 crystals whose d ln m/d ln V was 1 or more, another meta-GGA found no magnetic order in half, and typically differed by a factor of two in the rest."}, "notes": ["The remaining notes are on the crystal's structure and ground state.", "r²SCAN can give a metal moments that are too large, or that the real one lacks, and can choose the wrong order."], "values": {"log_moment_slope_with_log_volume": 0.49, "hydrostatic_bulk_modulus_GPa": 184}, "structure": {"cell": {"a": 8.57, "c": 2.848}, "sites": [["Fe", "8h", 0.3334, 0.3334, 0], ["Fe", "8i", 0.3332, 0, 0], ["Ni", "2a", 0, 0, 0]], "relaxed_in": "r²SCAN", "starting_structure": "a calculated one from the Alexandria database"}, "ground_state": {"method": "r²SCAN", "program": "dft", "energy_above_hull_meV_per_atom": 0, "magnetic_order": "ferromagnetic"}, "notes_on_the_results": {"notes": ["With 2% less and more volume (steps of 0.02 in ln V), and the shape and atoms relaxed, in the same magnetic order, the pressure changes by +3.95 and −3.42 GPa, which is a bulk modulus of 184 GPa. Each 1% of volume changes a by 0.33% and c by 0.35%.", "The integral of the spin density's size, which is 2.77 μB per atom, changes by −0.88% when squeezed and by +1.06% when stretched, so d ln m/d ln V is 0.49. The net moment changes by −0.132 and +0.189 μB per formula unit."]}, "run_times": {"this_property": ["r²SCAN relaxation in a fixed cell, 7 runs (9 atoms, 768 k-points, spin-polarised): from 15 s (2 steps) to 26 s (3 steps) on 16 vCPUs (AMD EPYC), summing to 2.3 min."]}}